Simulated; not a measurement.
{"formula": "La4FeO8", "space_group": "Cmmm", "property": "lattice thermal conductivity", "of": {"temperature_K": 300}, "method": {"name": "harmonic phonons by finite displacements in r²SCAN+U", "program": "Our DFT code for the forces and phonopy 4.13 for the interpolation, with our own scripts for the force constants and sums", "known_error": "In our tests of r²SCAN, 11 of 136 crystals with a measured structure had an imaginary mode, and in 7 crystals whose lowest mode was at 20i to 73i cm⁻¹, VASP's lay within 9 cm⁻¹ of it."}, "notes": ["Its magnetic state has less symmetry than its space group, as has any distortion that comes with it, which can split modes, and where it makes two kinds of one named point, the softer is listed.", "The remaining notes are on the crystal's structure and ground state.", "In our tests on oxides, the gap in r²SCAN with a U missed measured ones by 0.5 eV on average, and was about as often too wide as too narrow.", "r²SCAN+U can choose the wrong magnetic order, or give one to a crystal that really has none."], "caution": "Some of these results are doubtful; see the notes after them.", "values": {"conductivity_W_per_m_K": null}, "structure": {"cell": {"a": 5.289, "b": 12.988, "c": 5.312}, "sites": [["La", "4i", 0, 0.3638, 0], ["La", "4j", 0, 0.1373, 0.5], ["Fe", "2a", 0, 0, 0], ["O", "4i", 0, 0.1744, 0], ["O", "4j", 0, 0.3135, 0.5], ["O", "8o", 0.2431, 0, 0.2383]], "relaxed_in": "r²SCAN+U (U = 2.5 eV on Fe)", "starting_structure": "a calculated one from the Alexandria database"}, "ground_state": {"method": "r²SCAN+U", "program": "our DFT code", "energy_above_hull_meV_per_atom": 82, "magnetic_order": "antiferromagnetic"}, "notes_on_the_results": {"notes": ["No conductivity was calculated, since the Boltzmann equation needs every phonon to be real.", "There are imaginary modes at 7 of the 8 wavevectors that were calculated. The lowest calculated mode is 109i cm⁻¹ at Γ. It has 67% of its kinetic energy on O and 33% on La, and moves the atoms mostly along c. O moves furthest. So the crystal would distort at 0 K, unless zero-point motion prevents it. Heat can make such a structure stable, which harmonic phonons can't show."]}, "run_times": {"this_property": ["Our DFT code, r²SCAN+U single point, 111 runs (spin-polarised): from 18 s (26 atoms, 96 k-points) to 3.2 min (52 atoms, 48 k-points) on 16 vCPUs, summing to 2.3 h.", "Our DFT code, PBEsol+U single point, 2 runs (26 atoms, 36 k-points, spin-polarised): 21 to 33 s each on 4 vCPUs (Intel Xeon).", "Our DFT code, PBEsol+U single point (26 atoms, 120 k-points, spin-polarised): 55 s on 16 vCPUs (Intel Xeon).", "Our DFT code, PBEsol+U search for the lowest filling of the orbitals (26 atoms, 9 k-points, spin-polarised, light settings): 12 s on 4 vCPUs (Intel Xeon).", "Our DFT code, PBEsol+U relaxation (26 atoms, 36 k-points, spin-polarised, 6 steps): 13 s on 16 vCPUs (AMD EPYC).", "Our DFT code, PBEsol+U single point with band energies, 2 runs (26 atoms, 120 k-points, spin-polarised): 26 s (bands at 28 k-points) and 38 s (bands at 48 k-points) on 16 vCPUs (AMD EPYC).", "Our DFT code, PBEsol+U DFPT permittivity and Born charges with their ground state (26 atoms, 45 k-points, further k-points of its own for the field's response, spin-polarised): 2.9 min on 16 vCPUs (Intel Xeon).", "phonopy, phonon spectrum and thermal properties from given force constants (13 atoms): 5 s on 4 vCPUs (AMD EPYC).", "phonopy, phonon density of states from given force constants (13 atoms): 3 s on 4 vCPUs (AMD EPYC).", "Together these used 38 vCPU-hours."]}}